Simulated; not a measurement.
{"formula": "InBr2F", "space_group": "Immm", "property": "electric field gradients and quadrupole couplings", "method": {"name": "r²SCAN+rVV10", "program": "dft", "known_error": "In our tests on 74 crystals, 83 quadrupole couplings of various elements lay typically 10% from the measured ones, and within 25% four times in five, though small ones can be far off."}, "notes": ["The gradients are for atoms at rest. Vzz is the tensor's principal value of largest size. A coupling is the size of eQVzz/h, for the isotope's tabulated quadrupole moment Q (Stone, IAEA, INDC(NDS)-0833, 2021).", "Spin–orbit coupling is left out, which can move the gradients at and beside In. In our tests it moved some heavy elements' by next to nothing, and Bi's in Bi₂Se₃ by over half.", "The remaining notes are on the crystal's structure and ground state.", "The gap of a halide in r²SCAN+rVV10 is typically 25 to 35% too narrow, by our tests."], "values": {"sites": {"In": {"Vzz_1e21_V_per_m2": -0.76, "asymmetry": 0.38, "isotope": "115In", "quadrupole_coupling_size_MHz": 14.2, "highest_NQR_line_MHz": 2.35}, "Br": {"Vzz_1e21_V_per_m2": -29.0, "asymmetry": 0.33, "Vzz_axis": "along b", "isotope": "79Br", "quadrupole_coupling_size_MHz": 216, "highest_NQR_line_MHz": 110}, "F": {"Vzz_1e21_V_per_m2": 14.3, "asymmetry": 0.01}}}, "structure": {"cell": {"a": 3.812, "b": 4.205, "c": 12.656}, "sites": [["In", "2a", 0, 0, 0], ["Br", "4j", 0.5, 0, 0.1469], ["F", "2d", 0.5, 0, 0.5]], "relaxed_in": "r²SCAN+rVV10", "starting_structure": "a calculated one from the Alexandria database"}, "ground_state": {"method": "r²SCAN+rVV10", "program": "dft", "energy_above_hull_meV_per_atom": 8, "magnetic_order": "none"}, "notes_on_the_results": {"notes": ["By Löwdin's projections, Br's p orbital along the axis of Vzz holds 1.93 electrons, and the two across it 1.68 each on average. These counts move charge from anions to cations, so they compare only between sites with like neighbours, and to about 0.03 electron. In our tests such counts followed large changes of a gradient, but not always those of about 10%."]}, "run_times": {"this_property": ["r²SCAN+rVV10 single point with electric field gradients (4 atoms, 392 k-points): 10 s on 4 vCPUs (Intel Xeon).", "r²SCAN+rVV10 single point (4 atoms, 392 k-points): 10 s on 4 vCPUs (Intel Xeon).", "Together these used 80 vCPU-seconds."]}}